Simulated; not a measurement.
{"material": "amorphous Al₃O₃N", "defect": "La in place of Al", "method": "These results are calculated by density functional theory, in the hybrid HSE06 unless a key names another functional. The film is modelled by 6 periodic cells, with no surface, which were chosen from 12 for a low energy and a wide gap. First the learned potential PET-MAD-S 1.6 quenched them from the melt at about 60 K/ps, with springs to keep hot anions from pairing. r²SCAN then aged each by keeping whichever of over 100 local disturbances lowered it, and r²SCAN+rVV10 relaxed it to zero stress. Plain r²SCAN then relaxed its atoms once more. Each site is a random Al atom of a cell. The film only relaxes about the defect, and isn't melted or annealed with it, so an impurity that was there during growth may be bonded otherwise. Our plane-wave PAW DFT code relaxed each charge at fixed volume and spin, first in r²SCAN (500 eV) from distorted starts and from the neighbouring charges' structures, and then in HSE06 (450 eV) from the best of those, at the k-point (¼, ¼, ¼), with Γ too for the band edges. Spin–orbit coupling and zero-point motion are left out. Charged cells have Kumagai and Oba's correction, and vertical levels that of Gake et al., both in our own code, with the film's dielectric constants from perturbation theory in r²SCAN, at Γ in one to three of its cells.", "known_error": "In our tests, mostly on vacancies, H and main-group guests in oxides and nitrides, a site's thermodynamic level in HSE06 moved by 0.05 eV in VASP at the same structures (root mean square), by 0.2 in a cell four times as large, and by 0.2 with 60% more starts, which moved a mean of six sites by 0.1. Most hardly moved, and a few by 1 eV or more. Those starts moved HSE06's vertical levels by 0.4 eV, and formation energies in both HSE06 and r²SCAN by 0.2, apart from two sites in Si₃N₄. Where we compared them, HSE06's gaps of such cells lay from about 1.5 eV under measured ones (SiO₂ and AlN) to about 1 over (Nb₂O₅), so whether a level near an edge is in a real film's gap isn't settled.", "check_against_measurements": "We found no measured level of an identified defect in an amorphous nitride. In HSE06, eleven vertical levels in amorphous oxides were 0.9 eV from measured absorption, photoemission and detrapping energies (root mean square), which misses our bar of 0.6, though an absorption also has the attraction that these leave out. The error in a change was 1.2 eV, against 2.1 for predicting none. HSE06's thermodynamic levels in two silicate glasses failed against redox potentials in melts: under 80% of pairs were in order, and changes were worse than predicting none. A melt compensates each charge and these cells don't, and the errors follow the defect's charge, by about 1 eV for each unit.", "definitions": "A level is the Fermi level at which two relaxed charges are equal in energy, whatever barrier lies between them. A vertical level keeps the atoms of its first charge, and has no attraction between electron and hole. Each method's edges are its own highest filled and lowest empty levels of the same cell with nothing added. They can be tail states, and they and the film's own traps can lie on the miscoordinated atoms that a fast quench leaves. U is the level at which a charge gains an electron less that at which it loses one. It is given only at sites where every carrier is on or beside the defect, and the spin on the La changes in both steps with no bond between anions made or broken, so its mean needn't be the difference of the mean levels. A carrier counts as spread if under about half of it lies in a sphere of 15 atoms' volume. So small a cell can't hold a shallow, hydrogen-like state. A state with no unpaired electron is spin-restricted. Each method has its own state of each charge, which is the lowest that it found, except that one with a spread carrier has to be 0.7 eV lower to count, and one with a carrier trapped elsewhere 0.5 eV. Charges that weren't tried can be lower, as the film itself can trap further carriers. A bond is any contact within 0.45 Å of the covalent radii's sum that no third atom bridges at over 80°. Formation energies have the Fermi level at the method's own valence edge, and exchange atoms with double hcp La and fcc Al. They leave out what the glass itself gained, where undoing the defect shows a gain. If the La held all the change, its formal valence would be the charge plus 3. An atom's spin or share is that in its Voronoi cell.", "charges_tried": ["+1", "0", "−1"], "site": "5 of 6", "place_angstrom": [1.44, 8.41, 1.84], "bonds_of_the_Al_that_was_there_in_r2scan": "O at 1.70, O at 1.75, O at 1.77, O at 1.85 Å", "the_host_cells_atoms_by_number_of_bonds_in_r2scan": {"Al": {"4": 36, "5": 11, "6": 1}, "N": {"3": 1, "4": 15}, "O": {"2": 4, "3": 42, "4": 2}}, "structure_before_relaxing_made_from_the_r2scan_host": {"lattice_angstrom": [[10.747, 0.063, -0.013], [0.063, 10.607, -0.083], [-0.013, -0.084, 10.771]], "positions_angstrom": {"Al1": [4.97, 9.15, 8.51], "Al2": [7.06, 2.81, 0.68], "Al3": [4.66, 8.44, 1.82], "Al4": [0.0, 4.82, 3.97], "Al5": [1.04, 0.52, 3.96], "Al6": [10.38, 3.43, 6.96], "Al7": [4.09, 1.99, 5.47], "Al8": [0.85, 1.63, 9.69], "Al9": [5.42, 4.84, 6.06], "Al10": [10.29, 10.41, 0.1], "Al11": [6.52, 3.32, 3.67], "Al12": [8.09, 8.86, 5.52], "Al13": [4.03, 7.39, 6.82], "Al14": [5.73, 10.06, 4.16], "Al15": [8.5, 2.11, 8.92], "Al16": [7.48, 10.3, 1.66], "Al17": [2.21, 3.86, 5.64], "Al18": [1.38, 2.98, 1.75], "Al19": [2.85, 3.93, 10.62], "Al20": [6.45, 6.98, 9.17], "Al21": [5.55, 5.58, 1.44], "Al22": [3.93, 1.57, 8.52], "Al23": [3.11, 9.58, 5.5], "Al24": [1.36, 7.62, 8.22], "Al25": [2.93, 4.55, 7.99], "Al26": [8.13, 5.8, 4.82], "Al27": [8.09, 5.38, 10.43], "Al28": [6.74, 0.98, 6.61], "Al29": [8.04, 4.92, 7.69], "Al30": [2.77, 5.56, 2.85], "Al31": [5.24, 0.34, 0.28], "Al32": [8.39, 7.1, 2.32], "Al33": [9.85, 7.68, 10.35], "Al34": [8.19, 9.63, 8.49], "Al35": [1.31, 1.1, 6.67], "Al36": [2.24, 10.04, 9.14], "Al37": [3.59, 6.93, 9.96], "Al38": [9.07, 2.25, 4.69], "Al39": [5.78, 6.73, 4.04], "Al40": [5.72, 4.04, 9.25], "Al41": [9.47, 7.08, 7.56], "Al42": [1.74, 6.68, 5.58], "Al43": [10.71, 9.27, 6.23], "Al44": [2.51, 0.35, 1.35], "Al45": [9.08, 4.17, 2.27], "Al46": [4.35, 2.81, 2.24], "Al47": [9.7, 10.02, 3.06], "N48": [9.24, 5.75, 3.33], "N49": [5.91, 3.66, 1.81], "N50": [2.95, 3.99, 1.75], "N51": [4.0, 3.32, 9.25], "N52": [6.61, 4.83, 4.68], "N53": [4.24, -0.02, 9.52], "N54": [9.12, 3.63, 8.21], "N55": [8.16, 6.39, 8.83], "N56": [1.42, 10.25, 5.49], "N57": [4.75, 7.25, 8.58], "N58": [3.85, 3.96, 6.37], "N59": [9.0, 8.8, 7.11], "N60": [6.22, 5.45, 10.39], "N61": [1.72, 5.2, 4.48], "N62": [1.32, 0.25, -0.03], "N63": [2.1, 1.23, 8.31], "O64": [7.52, 2.08, 5.53], "O65": [9.13, 9.28, 9.92], "O66": [1.01, 9.34, 7.9], "O67": [10.09, 1.07, 3.94], "O68": [2.93, 7.86, 5.21], "O69": [4.04, 9.2, 6.99], "O70": [0.74, 9.66, 2.88], "O71": [10.42, 1.7, 6.7], "O72": [3.06, 9.29, 1.68], "O73": [5.86, 9.45, 1.0], "O74": [5.13, 6.57, 5.79], "O75": [7.7, 0.71, 8.09], "O76": [1.78, 1.45, 2.58], "O77": [8.43, 8.83, 2.4], "O78": [6.71, 9.99, 5.69], "O79": [4.35, 7.02, 0.79], "O80": [6.93, 2.8, 9.66], "O81": [8.91, 5.81, 6.4], "O82": [6.84, 1.05, 0.6], "O83": [5.02, 1.48, 6.99], "O84": [0.05, 3.76, 2.51], "O85": [1.3, 4.02, 7.21], "O86": [2.51, 6.42, 7.27], "O87": [9.2, 0.27, 1.57], "O88": [2.66, 5.43, 9.67], "O89": [10.09, 3.72, 5.17], "O90": [0.35, 7.38, 6.38], "O91": [10.68, 6.99, 8.93], "O92": [6.71, 6.59, 2.32], "O93": [8.23, 2.95, 3.2], "O94": [8.49, 3.98, 0.65], "O95": [4.47, 5.87, 3.07], "O96": [2.22, 2.11, 5.33], "O97": [6.73, 0.32, 3.23], "O98": [5.18, 8.48, 3.53], "O99": [2.46, 8.22, 9.53], "O100": [0.21, 8.56, 0.61], "O101": [9.58, 9.32, 4.72], "O102": [4.84, 2.6, 3.97], "O103": [6.29, 4.57, 7.62], "O104": [1.75, 6.79, 2.25], "O105": [9.85, 1.3, 9.79], "O106": [1.32, 3.09, -0.06], "O107": [6.67, 8.85, 8.88], "O108": [7.43, 7.43, 4.73], "O109": [4.07, 1.28, 1.29], "O110": [8.97, 6.67, 0.65], "O111": [4.11, 0.18, 4.8], "La112": [1.44, 8.41, 1.84]}}, "gap_in_hse06_ev": 4.52, "gap_in_r2scan_ev": 3.7, "levels": [{"charges": "+1/0", "above_valence_edge_in_hse06_ev": 0.5, "below_conduction_edge_in_hse06_ev": 4.02, "above_valence_edge_in_r2scan_ev": 0.0, "notes_on_hse06": ["Here the spin changes on the atoms beside the La, and hardly on the La itself."]}, {"charges": "0/−1", "above_valence_edge_in_hse06_ev": 4.84, "below_conduction_edge_in_hse06_ev": -0.32, "above_valence_edge_in_r2scan_ev": 4.02, "notes_on_hse06": ["Here it lies above the conduction edge, so charge −1 is at best metastable.", "Here a carrier lies mainly on the film's atoms beyond the defect's first neighbours at charge −1, in a trap that the film has anyway or that the defect made."]}], "vertical_levels": [{"from_charge": "+1", "to_charge": "0", "above_valence_edge_in_hse06_ev": 2.34, "below_conduction_edge_in_hse06_ev": 2.18}], "states_in_hse06": [{"charge": "+1", "unpaired_electrons": 1, "carriers": "on or beside the defect", "lowest_of_the_charges_tried_at_fermi_levels": "below 0.50 eV", "formation_energy_in_r2scan_ev": -0.06, "correction_included_in_hse06_ev": 0.36, "bonds_of_the_added_La": "O at 2.25, O at 2.27, O at 2.39, O at 2.40, O at 2.43, O at 2.62, N at 3.04 Å", "atoms_with_most_spin": [{"atom": "N62", "spin": 0.81, "from_the_added_atom_angstrom": 3.0, "bonds": "Al at 1.86, Al at 1.90, Al at 1.94, La at 3.04 Å"}], "other_minima": [{"uncorrected_energy_over_this_in_hse06_ev": -0.2, "unpaired_electrons": 1, "carriers": "some trapped elsewhere in the film"}, {"uncorrected_energy_over_this_in_hse06_ev": -0.08, "unpaired_electrons": 1, "carriers": "some trapped elsewhere in the film"}], "unpaired_electrons_tried_in_either_method": [1], "starts": {"HSE06": 5, "r²SCAN": 10}, "largest_force_ev_per_angstrom": 0.014, "relaxed_positions_of_atoms_that_moved_over_0.15_angstrom": {"Al1": [4.79, 9.02, 8.48], "Al4": [0.34, 5.28, 3.37], "Al5": [0.92, 0.39, 3.82], "Al7": [4.11, 1.51, 5.33], "Al9": [5.62, 4.94, 6.22], "Al10": [9.68, 10.39, -0.16], "Al11": [6.63, 3.14, 3.86], "Al12": [8.2, 8.83, 5.27], "Al13": [3.94, 7.06, 6.89], "Al14": [5.76, 9.92, 4.07], "Al16": [7.3, 10.35, 1.59], "Al17": [2.46, 3.9, 5.79], "Al19": [3.0, 3.78, 10.67], "Al20": [6.45, 7.06, 8.09], "Al21": [5.47, 5.2, 1.78], "Al23": [3.04, 9.31, 5.5], "Al24": [1.3, 7.66, 8.5], "Al25": [2.82, 4.73, 8.15], "Al26": [8.45, 5.39, 4.92], "Al27": [7.48, 5.8, 10.98], "Al28": [6.74, 0.99, 6.44], "Al29": [8.2, 5.0, 8.15], "Al30": [2.91, 5.36, 3.03], "Al32": [8.33, 7.19, 2.53], "Al33": [9.23, 7.67, 10.01], "Al34": [8.0, 9.68, 8.13], "Al37": [4.25, 6.39, 10.2], "Al39": [5.97, 6.64, 4.21], "Al41": [9.67, 7.19, 7.18], "Al42": [1.71, 6.49, 5.67], "Al43": [10.77, 9.25, 6.05], "Al44": [2.56, 0.33, 1.54], "Al46": [4.42, 2.62, 2.35], "Al47": [9.63, 10.1, 2.87], "N49": [5.98, 3.44, 2.06], "N50": [3.11, 3.89, 1.82], "N51": [3.94, 3.22, 9.14], "N54": [9.29, 3.61, 8.28], "N55": [7.85, 6.5, 9.2], "N58": [3.85, 4.81, 6.58], "N59": [9.05, 8.86, 6.92], "N60": [5.62, 5.16, 10.66], "N61": [1.76, 5.02, 4.55], "N62": [1.55, 0.22, -0.03], "O64": [7.45, 2.11, 5.33], "O65": [8.41, 9.35, 9.78], "O66": [0.99, 9.23, 7.76], "O68": [3.01, 7.56, 5.22], "O69": [3.74, 8.99, 7.07], "O70": [0.64, 9.76, 2.51], "O71": [10.47, 1.86, 6.31], "O72": [3.3, 9.45, 1.99], "O73": [5.85, 9.41, 0.84], "O74": [5.63, 6.81, 6.19], "O75": [7.71, 0.82, 7.9], "O76": [1.87, 1.48, 2.72], "O77": [8.23, 8.98, 2.47], "O78": [6.85, 10.01, 5.47], "O79": [4.02, 7.11, 1.03], "O81": [8.62, 5.93, 6.65], "O82": [6.72, 1.09, 0.5], "O86": [2.2, 6.52, 7.46], "O87": [8.98, 0.33, 1.44], "O88": [2.74, 5.37, 9.87], "O89": [9.66, 4.0, 5.32], "O90": [0.2, 7.31, 5.94], "O91": [10.46, 6.99, 8.75], "O92": [6.79, 6.38, 2.0], "O94": [8.26, 4.22, 0.73], "O95": [4.57, 5.78, 3.28], "O96": [2.51, 2.15, 5.63], "O97": [6.37, 0.41, 3.05], "O98": [5.4, 8.29, 3.5], "O100": [-0.16, 8.84, -0.12], "O101": [9.7, 9.35, 4.53], "O102": [4.79, 2.52, 4.12], "O103": [6.42, 4.68, 7.8], "O104": [1.49, 6.2, 2.37], "O106": [1.44, 2.95, 0.01], "O107": [6.47, 8.87, 7.98], "O108": [7.67, 7.33, 4.47], "O110": [8.9, 6.93, 0.77], "O111": [4.12, -0.16, 4.8], "La112": [1.58, 8.05, 1.11]}}, {"charge": "0", "unpaired_electrons": 0, "lowest_of_the_charges_tried_at_fermi_levels": "above 0.50 eV", "formation_energy_in_r2scan_ev": -0.06, "bonds_of_the_added_La": "O at 2.19, O at 2.26, O at 2.38, O at 2.38, O at 2.44, O at 2.64, N at 3.02 Å", "other_minima": [{"uncorrected_energy_over_this_in_hse06_ev": 0.35, "unpaired_electrons": 0}], "unpaired_electrons_tried_in_either_method": [0], "starts": {"HSE06": 2, "r²SCAN": 10}, "largest_force_ev_per_angstrom": 0.042, "relaxed_positions_of_atoms_that_moved_over_0.15_angstrom": {"Al1": [4.76, 9.07, 8.53], "Al3": [4.8, 8.5, 1.81], "Al4": [0.33, 5.27, 3.39], "Al5": [0.97, 0.37, 3.81], "Al6": [10.39, 3.56, 6.88], "Al7": [4.11, 1.52, 5.33], "Al9": [5.63, 4.99, 6.22], "Al10": [10.08, 10.36, -0.1], "Al11": [6.64, 3.14, 3.86], "Al12": [8.18, 8.83, 5.29], "Al13": [3.97, 7.09, 6.91], "Al14": [5.77, 9.93, 4.05], "Al16": [7.4, 10.32, 1.53], "Al17": [2.47, 3.93, 5.81], "Al19": [2.99, 3.79, 10.67], "Al20": [6.45, 7.18, 8.07], "Al21": [5.44, 5.21, 1.77], "Al23": [3.06, 9.33, 5.51], "Al24": [1.29, 7.69, 8.54], "Al25": [2.82, 4.77, 8.16], "Al26": [8.45, 5.41, 4.88], "Al27": [7.5, 5.69, 10.79], "Al28": [6.74, 1.0, 6.45], "Al29": [8.16, 4.98, 8.03], "Al30": [2.88, 5.33, 3.04], "Al32": [8.3, 7.18, 2.5], "Al33": [9.23, 7.65, 10.02], "Al34": [8.06, 9.73, 8.19], "Al37": [4.29, 6.4, 10.21], "Al38": [9.21, 2.32, 4.7], "Al39": [6.03, 6.61, 4.02], "Al41": [9.67, 7.19, 7.2], "Al42": [1.73, 6.51, 5.7], "Al43": [10.76, 9.27, 6.08], "Al46": [4.41, 2.62, 2.34], "Al47": [9.66, 10.07, 2.89], "N49": [5.97, 3.45, 2.04], "N50": [3.1, 3.89, 1.83], "N54": [9.27, 3.63, 8.24], "N55": [7.85, 6.48, 9.08], "N58": [3.85, 4.86, 6.58], "N59": [9.02, 8.85, 6.94], "N60": [5.66, 5.17, 10.65], "N61": [1.75, 5.03, 4.57], "O64": [7.46, 2.1, 5.31], "O65": [8.65, 9.4, 9.77], "O67": [10.1, 1.11, 3.79], "O68": [3.03, 7.58, 5.23], "O69": [3.8, 9.01, 7.06], "O70": [0.67, 9.65, 2.63], "O71": [10.49, 1.88, 6.29], "O72": [3.38, 9.54, 1.83], "O73": [5.92, 9.39, 0.78], "O74": [5.71, 6.83, 6.31], "O75": [7.74, 0.85, 7.89], "O77": [8.27, 8.95, 2.47], "O78": [6.83, 10.02, 5.48], "O79": [4.1, 7.09, 1.06], "O81": [8.68, 5.91, 6.59], "O86": [2.22, 6.56, 7.49], "O87": [9.1, 0.26, 1.42], "O88": [2.78, 5.4, 9.89], "O89": [9.68, 4.0, 5.26], "O90": [0.22, 7.34, 5.95], "O91": [10.47, 6.97, 8.74], "O92": [6.7, 6.39, 2.25], "O94": [8.27, 4.2, 0.71], "O95": [4.53, 5.74, 3.31], "O96": [2.53, 2.18, 5.63], "O97": [6.42, 0.36, 3.0], "O98": [5.37, 8.31, 3.49], "O99": [2.45, 8.34, 9.66], "O100": [-0.18, 8.55, 0.06], "O101": [9.66, 9.41, 4.59], "O102": [4.81, 2.5, 4.11], "O103": [6.42, 4.56, 7.75], "O104": [1.48, 6.17, 2.38], "O107": [6.48, 8.98, 8.11], "O108": [7.68, 7.33, 4.49], "O109": [4.03, 1.34, 1.16], "O110": [8.67, 6.9, 0.73], "O111": [4.12, -0.14, 4.77], "La112": [1.64, 8.06, 1.16]}}, {"charge": "−1", "unpaired_electrons": 1, "carriers": "some trapped elsewhere in the film", "formation_energy_in_r2scan_ev": 3.96, "correction_included_in_hse06_ev": -0.07, "bonds_of_the_added_La": "O at 2.14, O at 2.22, O at 2.31, O at 2.35, O at 2.68, O at 2.81, N at 3.06 Å", "atoms_with_most_spin": [{"atom": "Al42", "spin": 0.3, "from_the_added_atom_angstrom": 4.2, "bonds": "O at 1.75, O at 1.78, N at 1.88, O at 2.11 Å"}, {"atom": "Al4", "spin": 0.23, "from_the_added_atom_angstrom": 3.5, "bonds": "O at 1.79, N at 1.85, O at 1.89, N at 1.90 Å"}], "other_minima": [{"uncorrected_energy_over_this_in_hse06_ev": 0.17, "unpaired_electrons": 1}], "unpaired_electrons_tried_in_either_method": [1], "starts": {"HSE06": 3, "r²SCAN": 10}, "largest_force_ev_per_angstrom": 0.015, "relaxed_positions_of_atoms_that_moved_over_0.15_angstrom": {"Al3": [4.95, 8.38, 1.82], "Al4": [0.32, 5.47, 3.34], "Al6": [10.3, 3.56, 6.9], "Al11": [6.58, 3.22, 3.78], "Al26": [8.4, 5.47, 4.86], "Al27": [7.97, 5.44, 10.62], "Al29": [8.06, 5.01, 7.83], "Al30": [2.89, 5.28, 2.93], "Al32": [8.26, 7.2, 2.5], "Al33": [9.46, 7.71, 10.23], "Al34": [8.1, 9.71, 8.35], "Al42": [1.56, 6.7, 5.4], "N50": [3.09, 3.88, 1.72], "N55": [8.16, 6.49, 8.99], "O64": [7.4, 2.08, 5.39], "O65": [8.89, 9.41, 9.84], "O70": [0.8, 9.81, 2.8], "O71": [10.39, 1.84, 6.51], "O72": [3.53, 9.53, 1.7], "O73": [6.06, 9.35, 0.84], "O77": [8.39, 8.95, 2.49], "O79": [4.18, 7.05, 0.85], "O81": [8.79, 5.95, 6.53], "O89": [9.61, 3.94, 5.28], "O92": [6.56, 6.73, 2.25], "O97": [6.5, 0.37, 3.08], "O99": [2.39, 8.13, 9.65], "O100": [-0.19, 8.63, 0.51], "O104": [1.5, 6.02, 2.1], "O107": [6.61, 8.84, 8.65], "O108": [7.6, 7.34, 4.57], "O110": [8.76, 6.8, 0.75], "La112": [1.66, 8.13, 1.45]}}]}